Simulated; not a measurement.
{"formula": "Mg5Au6Zn", "space_group": "Immm", "property": "orbital make-up of the electronic states", "method": {"name": "r²SCAN, with Löwdin's projections of the states", "program": "our DFT code", "known_error": "In our tests on 61 crystals, our DFT code and VASP agreed within 0.05 eV on a centre and 1 point on a share nine times in ten, but another choice of orbitals often changes a share by 10 to 60% of itself, and typically moves a centre by 0.1 eV, or by 0.3 for an early metal's d and 0.7 for a metal's p."}, "notes": ["Our DFT code projects the states on free atoms' orbitals, made orthogonal by Löwdin's method, and our own script averages over energy, so counts and shares are approximate.", "A shell's centre is the mean energy of the middle 80% of its filled states, over all its element's atoms, and its marks are the means around their 10% and 90% points. Its count includes its share of the bonds, so a formally empty shell has one too.", "In our tests against measurement (in arXiv:1505.05245 and arXiv:2007.11150), r²SCAN put the d states of Zn and Cd 1.6 to 3.2 eV too high.", "Energies are from the Fermi level, and states are counted down to −12 eV, or −17 for Zn 3d. A shell may have gaps between its marks, so its centre is a mean and needn't be a level. Weight in a distant band can pull a mark far out, and the centre too.", "Densities of states are of both spins, and are converged to about 5%, except beside narrow peaks and in dips. Those at the Fermi level are averaged over about 0.1 eV, so beside a steep edge they take in its tail.", "These states are calculated without spin–orbit coupling, which would split Au 5d."], "caution": "Some of these results are doubtful; see the notes after them.", "values": {"filled_shells": {"Au 5d": {"electrons_per_atom": 9.8, "centre_eV": -5.08, "lower_mark_eV": -6.2, "upper_mark_eV": -3.9}, "Zn 3d": {"electrons_per_atom": 10.0, "centre_eV": -7.77, "lower_mark_eV": -7.9, "upper_mark_eV": -6.8}}, "states_at_the_fermi_level_per_eV_per_atom": 0.25, "mean_states_per_eV_per_atom_in_ranges_from_the_fermi_level": {"−1.5 to 0 eV": 0.27, "−0.3 to 0 eV": 0.26, "0 to 0.3 eV": 0.25, "0 to 1.5 eV": 0.25}, "shares_at_the_fermi_level_percent": {"Au 5d": 9, "the rest": 91}, "states_at_the_fermi_level_per_eV_per_atom_of_its_element": {"Au 5d": 0.044, "Zn 3d": 0.005}}, "structure": {"cell": {"a": 4.604, "b": 6.486, "c": 13.788}, "sites": [["Mg", "2a", 0, 0, 0], ["Mg", "4i", 0, 0, 0.3286], ["Mg", "4j", 0.5, 0, 0.166], ["Au", "4h", 0, 0.2409, 0.5], ["Au", "8l", 0, 0.2558, 0.1621], ["Zn", "2d", 0.5, 0, 0.5]], "relaxed_in": "r²SCAN", "starting_structure": "a calculated one from the Alexandria database"}, "ground_state": {"method": "r²SCAN", "program": "our DFT code", "energy_above_hull_meV_per_atom": 3, "magnetic_order": "none"}, "notes_on_the_results": {"notes": ["Within 1.5 eV of the Fermi level the density of states, per eV and atom and averaged over about 0.1 eV, is highest (0.29) at −1.30 eV. Within 1.5 eV of the Fermi level it is lowest (0.23) at +1.15 eV.", "The rest of the states lies in shells that aren't named, such as most elements' outer s, or in no orbital, as between the atoms. At the Fermi level it is so large that the named shells are a poor description. Most metals' empty p shells aren't projected on, so their neighbours' counts and shares take in part of that weight."]}, "run_times": {"this_property": ["Our DFT code, r²SCAN single point with density of states (12 atoms, 8×8×8 k-mesh, 15×15×15 k-mesh for the density of states): 53 s on 16 vCPUs (AMD EPYC)."]}}